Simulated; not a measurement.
{"formula": "Sc3MgAl2", "space_group": "P4/mmm", "property": "Bader charges", "method": {"name": "r²SCAN, with Bader's analysis of the density", "program": "our DFT code", "known_error": "In our tests on over 100 crystals, our DFT code's and VASP's mean charges of an element differed by 0.01 e in the median, and by about 0.3 e at most, in perchlorates, where our DFT code's match a calculation with all the electrons."}, "notes": ["Sites are numbered by element in the order of the structure's list, and are given only where an element's atoms differ by 0.05 e or more.", "A Bader charge is not an oxidation state: in a salt it's usually smaller, and in an alloy it also counts how the atoms share the space.", "Our own script averages the atoms' charges, and gives any maximum of the density on a bond between two like atoms of a non-metal or metalloid to those atoms.", "Electrons between the atoms, as in an electride, count as an atom's unless the density has a maximum there."], "caution": "Some of these results are doubtful; see the notes after them.", "values": {"mean_charges_e": {"Sc": 1.21, "Mg": null, "Al": -1.68}, "charges_of_unlike_sites_e": {"Sc1": 1.3, "Sc2": 1.16}, "mean_basin_volumes_Å3": {"Sc": 14.1, "Mg": 16.8, "Al": 29.6}, "electrons_outside_the_atoms_per_formula_unit": null}, "structure": {"cell": {"a": 3.43, "c": 10.423}, "sites": [["Sc", "1a", 0, 0, 0], ["Sc", "2g", 0, 0, 0.3198], ["Mg", "1d", 0.5, 0.5, 0.5], ["Al", "2h", 0.5, 0.5, 0.1618]], "relaxed_in": "r²SCAN", "starting_structure": "a calculated one from the Alexandria database"}, "ground_state": {"method": "r²SCAN", "program": "our DFT code", "energy_above_hull_meV_per_atom": 30, "magnetic_order": "none"}, "notes_on_the_results": {"notes": ["The density has maxima away from the nuclei, whose 0.52 electrons per formula unit belong to no atom.", "Some are so faint that a small change of the density could remove them. Mg has +0.26 e with them and about −0.26 without, so its charge is not settled.", "The basins leave out 4% of the cell, where the density is under 0.001 electrons per bohr³ or belongs to no atom.", "The remaining notes are on the crystal's structure and ground state.", "The crystal lies 30 meV per atom above another structure of this formula, one from our own calculations in space group P-3m1."]}, "run_times": {"this_property": ["Our DFT code, r²SCAN single point with Bader charges (6 atoms, 726 k-points): 12 s on 4 vCPUs (AMD EPYC)."]}}